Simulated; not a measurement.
{"formula": "Ba2Sr2Pd", "space_group": "P4/mmm", "property": "plasma frequency and Fermi velocity", "method": {"name": "r²SCAN", "program": "The DFT code and BoltzTraP2 26.3.1", "known_error": "In our tests on 28 metals, its plasma frequencies missed the measured ones by 13% in the median and were mostly too high, most of all in the magnets Fe and FeSn, at 1.7 and 2.6 times the measured."}, "notes": ["BoltzTraP2 interpolated the bands from 224 irreducible k-points. The sums over the Fermi surface are at 300 K, without spin–orbit coupling. The plasma frequency is Drude's, unscreened. All electrons are taken to have one mean free path λ, which isn't calculated. Correlations that make electrons heavier are left out."], "values": {"plasma_frequency_eV": 2.51, "rms_fermi_velocity_1e5_m_per_s": 3.96, "resistivity_times_mean_free_path_1e-16_ohm_m2": 32.8, "lowest_plasma_frequency_eV": 2.48, "highest_plasma_frequency_eV": 2.52, "resistivity_times_mean_free_path_along_best_axis_1e-16_ohm_m2": 32.3, "resistivity_times_mean_free_path_along_worst_axis_1e-16_ohm_m2": 34.0}, "structure": {"cell": {"a": 6.351, "c": 6.206}, "sites": [["Ba", "2e", 0, 0.5, 0.5], ["Sr", "1a", 0, 0, 0], ["Sr", "1c", 0.5, 0.5, 0], ["Pd", "1b", 0, 0, 0.5]], "relaxed_in": "r²SCAN", "starting_structure": "a calculated one from the Alexandria database"}, "ground_state": {"method": "r²SCAN", "program": "dft", "energy_above_hull_meV_per_atom": 29, "magnetic_order": "none"}, "notes_on_the_results": {"notes": ["The plasma frequency is 2.52 eV in the ab plane and 2.48 along c, with a root mean square of 2.51. On their own k-mesh, these sums have 0.77 states per eV and atom at the Fermi level.", "The resistivity times λ is 32.3 × 10⁻¹⁶ Ω m² in the ab plane and 34.0 along c, with a harmonic mean of 32.8."]}, "run_times": {"this_property": ["r²SCAN single point with band energies, 2 runs (5 atoms, 180 k-points): 14 s (bands at 42 k-points) and 14 s (bands at 100 k-points) on 4 vCPUs (AMD EPYC).", "r²SCAN single point with band energies, 3 runs (5 atoms, 180 k-points): from 10 s to 11 s (both of those: bands at 320 k-points) on 16 vCPUs (AMD EPYC), summing to 31 s.", "BoltzTraP2, band interpolation and Boltzmann transport, 3 runs (5 atoms, 5 bands): from 2 s (42 irreducible k-points) to 2 s (224 irreducible k-points) on 4 vCPUs (Intel Xeon), summing to 6 s.", "Together these used 11 vCPU-minutes."]}}